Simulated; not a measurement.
{"formula": "LaAu3Al4", "space_group": "P4/mmm", "property": "orbital make-up of the electronic states", "method": {"name": "r²SCAN, with Löwdin's projections of the states", "program": "our DFT code", "known_error": "In our tests on 61 crystals, our DFT code and VASP agreed within 0.05 eV on a centre and 1 point on a share nine times in ten, but another choice of orbitals often changes a share by 10 to 60% of itself, and typically moves a centre by 0.1 eV, or by 0.3 for an early metal's d and 0.7 for a metal's p."}, "notes": ["Our DFT code projects the states on free atoms' orbitals, made orthogonal by Löwdin's method, and our own script averages over energy, so counts and shares are approximate.", "A shell's centre is the mean energy of the middle 80% of its filled states, over all its element's atoms, and its marks are the means around their 10% and 90% points. Its count includes its share of the bonds, so a formally empty shell has one too.", "Energies are from the Fermi level, and states are counted down to −12 eV, or −17 for La 5d and Al 3p. A shell may have gaps between its marks, so its centre is a mean and needn't be a level. Weight in a distant band can pull a mark far out, and the centre too.", "Densities of states are of both spins, and are converged to about 5%, except beside narrow peaks and in dips. Those at the Fermi level are averaged over about 0.1 eV, so beside a steep edge they take in its tail.", "The rest of the states lies in shells that aren't named, such as most elements' outer s, or in no orbital, as between the atoms. Most metals' empty p shells aren't projected on, so their neighbours' counts and shares take in part of that weight.", "The d shell of La is wide enough to take in part of the neighbours' states, so its weight in the filled states and at the Fermi level can be too high.", "The f shell of La is empty in the free atom, so its count is mixed in from other states, and its weight in the filled states and at the Fermi level depends much on the projection.", "These states are calculated without spin–orbit coupling, which would split Au 5d."], "values": {"filled_shells": {"La 5d": {"electrons_per_atom": 2.1, "centre_eV": -2.39, "lower_mark_eV": -6.4, "upper_mark_eV": -0.3}, "La 4f": {"electrons_per_atom": 0.2, "centre_eV": -1.79, "lower_mark_eV": -5.7, "upper_mark_eV": -0.2}, "Au 5d": {"electrons_per_atom": 9.5, "centre_eV": -5.73, "lower_mark_eV": -6.9, "upper_mark_eV": -4.3}, "Al 3p": {"electrons_per_atom": 2.2, "centre_eV": -3.65, "lower_mark_eV": -7.8, "upper_mark_eV": -0.6}}, "states_at_the_fermi_level_per_eV_per_atom": 0.44, "mean_states_per_eV_per_atom_in_ranges_from_the_fermi_level": {"−1.5 to 0 eV": 0.46, "−0.3 to 0 eV": 0.41, "0 to 0.3 eV": 0.43, "0 to 1.5 eV": 0.29}, "shares_at_the_fermi_level_percent": {"Al 3p": 45, "La 5d": 24, "Au 5d": 7, "La 4f": 3, "the rest": 21}, "states_at_the_fermi_level_per_eV_per_atom_of_its_element": {"La 5d": 0.84, "La 4f": 0.12, "Au 5d": 0.082, "Al 3p": 0.4}}, "structure": {"cell": {"a": 4.286, "c": 8.665}, "sites": [["La", "1a", 0, 0, 0], ["Au", "1b", 0, 0, 0.5], ["Au", "2h", 0.5, 0.5, 0.1613], ["Al", "4i", 0, 0.5, 0.3287]], "relaxed_in": "r²SCAN", "starting_structure": "a calculated one from the Alexandria database"}, "ground_state": {"method": "r²SCAN", "program": "our DFT code", "energy_above_hull_meV_per_atom": 1, "magnetic_order": "none"}, "notes_on_the_results": {"notes": ["Within 1.5 eV of the Fermi level the density of states, per eV and atom and averaged over about 0.1 eV, is highest (0.55) at −1.35 eV. It stays above half of that from −1.93 to +0.53 eV, which reaches beyond those 1.5 eV. Within 1.5 eV of the Fermi level it is lowest (0.21) at +0.90 eV."]}, "run_times": {"this_property": ["Our DFT code, r²SCAN single point with density of states (8 atoms, 256 k-points, 1,800-point k-mesh for the density of states): 29 s on 4 vCPUs (AMD EPYC)."]}}